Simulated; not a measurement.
{"formula": "PbSn3Te4", "space_group": "Cmmm", "property": "Mössbauer parameters", "of": {"nucleus": "119Sn"}, "method": {"name": "r²SCAN+rVV10", "program": "dft", "known_error": "In our tests its isomer shifts missed 27 measured ones by 0.12 mm/s on average, and its splittings were typically a quarter off, and too large for tin(II)."}, "notes": ["The parameters are for atoms at rest. Velocities are for the γ ray of 23.87 keV. The splitting has the sign of eQVzz, for the excited level's tabulated quadrupole moment Q of −132 mb (Stone, IAEA, INDC(NDS)-0833, 2021). A site's number counts its element's sites in the structure's order.", "The isomer shift is against CaSnO₃ or SnO₂, from the density at the nucleus by a straight line that is fitted to the measured shifts of 27 sites. How well it ranks similar crystals hasn't been tested.", "Spin–orbit coupling is left out, which can move the gradients at and beside Pb, Sn and Te. In our tests it moved some heavy elements' by next to nothing, and Bi's in Bi₂Se₃ by over half.", "The remaining notes are on the crystal's structure and ground state.", "Without spin–orbit coupling, the gap in r²SCAN+rVV10 of a compound of Pb, Bi or Po can be far wider than the real one, as it is in PbTe and Bi₂Te₃.", "With spin–orbit coupling a gap in r²SCAN+rVV10 is usually too narrow, so it needn't be nearer the real one than the gap without."], "values": {"sites": {"Sn1": {"isomer_shift_mm_per_s": 3.56, "quadrupole_splitting_mm_per_s": -0.02, "Vzz_1e21_V_per_m2": 0.176, "asymmetry": 0.62, "Vzz_axis": "along a"}, "Sn2": {"isomer_shift_mm_per_s": 3.53, "quadrupole_splitting_mm_per_s": -0.02, "Vzz_1e21_V_per_m2": 0.28, "asymmetry": 0.5, "Vzz_axis": "at 37° to its shortest bond (to Te)"}}, "mean_isomer_shift_mm_per_s": 3.54}, "structure": {"cell": {"a": 9.016, "b": 12.749, "c": 4.507}, "sites": [["Pb", "2a", 0, 0, 0], ["Sn", "2b", 0.5, 0, 0], ["Sn", "4f", 0.25, 0.25, 0.5], ["Te", "4h", 0.2554, 0, 0.5], ["Te", "4i", 0, 0.2526, 0]], "relaxed_in": "r²SCAN+rVV10", "starting_structure": "a calculated one from the Alexandria database"}, "ground_state": {"method": "r²SCAN+rVV10", "program": "dft", "energy_above_hull_meV_per_atom": 5, "magnetic_order": "none"}, "notes_on_the_results": {"notes": ["By Löwdin's projections, Sn1's valence shell holds 1.89 s and 1.93 p electrons, of which the p orbital along the axis of Vzz holds 0.64 electrons, and the two across it 0.64 each on average; Sn2's valence shell holds 1.89 s and 1.94 p electrons, of which the p orbital along the axis of Vzz holds 0.64 electrons, and the two across it 0.65 each on average. These counts move charge from anions to cations, so they compare only between sites with like neighbours, and to about 0.03 electron. In our tests an imbalance of under 0.2 electron followed the gradient poorly. In a few test crystals an s electron was worth about +3.6 mm/s of shift, and a p electron −0.4."]}, "run_times": {"this_property": ["r²SCAN+rVV10 single point with electric field gradients (8 atoms, 128 k-points): 24 s on 4 vCPUs (Intel Xeon).", "r²SCAN+rVV10 single point (8 atoms, 128 k-points): 23 s on 4 vCPUs (Intel Xeon).", "Together these used 3.1 vCPU-minutes."]}}